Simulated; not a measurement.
{"title": "A matched pair for the selective deposition of HfO₂: HfCp(NMe₂)₃, with no inhibitor, on oxidised Co and on SiO₂", "precursor": "HfCp(NMe₂)₃ [(cyclopentadienyl)tris(dimethylamido)hafnium]", "series": ["Selective deposition: HfCp(NMe₂)₃ [(cyclopentadienyl)tris(dimethylamido)hafnium], with no inhibitor, on two surfaces. The first is each member in turn, and the second is amorphous SiO₂ with 4.1 OH per nm²", "Selective deposition: each precursor, with no inhibitor, on two surfaces. The first is wurtzite CoO(0001) with 5.7 bridging OH per nm² (a model of cobalt's native oxide), and the second is amorphous SiO₂ with 4.1 OH per nm²"], "method": "Plane-wave PAW DFT, on periodic slabs. Learned potentials quenched any glass and proposed the poses and paths, and r²SCAN+rVV10 refined the lowest, so it gives the structures, bond lengths and charges. The other functionals' energies are single points on those structures, with hybrids only where the slab has a gap. A lower pose or path may exist, and only a few sorts of first reaction were searched.", "known_errors": "Such calculations failed our test of whether they predict a measured selectivity. A kinetic rule, which we fixed beforehand, turned their energies into a call of growth on one surface, on the other, or with no selectivity. It was right for 22 of 50 published cases (44%), where always saying “no selectivity” is right for 25. Of the 25 selective cases it got 6 and had 3 backwards, and it called 9 of the other 25 selective. Where all the functionals agreed it was right for 19 of 38. On 24 further cases it got 11, as does that same guess. This tests the slabs, the energies and that rule together, and says nothing of any one energy's accuracy. The simpler comparisons of rates that are given here weren't tested themselves, and neither they nor the methods' agreement should be read as a forecast of whether or where a film grows. Each surface is one small, ideal patch, which is taken to stay as it is. A rate is that of the most reactive site that was found, however scarce, so a face with few such sites can seem as reactive as one with many. Steps, grain boundaries, dirt, later reactions, the precursor's decomposition in the gas and the growth of nuclei are left out, so a ratio of first steps' rates isn't a film's selectivity. This method's transition states missed our check against measurements: r²SCAN+rVV10 put 18 of 19, mostly of small molecules on silicon and metals, lower against the gas than experiments do, and was off by 0.38 eV on average (76% of their mean size, or 3.7 decades in a rate at 250 °C), and rev-vdW-DF2 by 0.30 eV (59%). A second check judged r²SCAN+rVV10's mean errors by pass marks that we fixed beforehand. Its measurements are mostly of small molecules, and its desorptions mostly of weakly bound ones, near 200 K. The 55 free-energy barriers to desorption from metals were 22% off, mostly too high, which passes, but is no better than guessing one value for all (rev-vdW-DF2 was 30% off, mostly too low, and misses). Without Au and Ag r²SCAN+rVV10's error is 32%, which would miss. The 31 on bare oxides and graphite were 18% off, which passes (rev-vdW-DF2 was 29% off, and misses). The 20 prefactors of desorption were 1.5 decades off, mostly too high, which only just passes, but is no better than guessing one value for all. The 16 free-energy barriers to a first reaction on metals were 26% off, mostly too low, which misses (rev-vdW-DF2 was 26% off, mostly too low, and misses). The 14 free-energy barriers to a layer's decomposition on metals were 51% off, mostly too high, which misses, and is no better than guessing one value for all (rev-vdW-DF2 was 50% off, and misses). The worst was four times too high, in a perfect layer that left its fragments no free site, and 3 more layers gave no value. The 10 chances that a precursor reacts at a collision were 4.2 decades off, too high in 8, which misses, and is no better than guessing one value for all (rev-vdW-DF2 was 4.0 decades off, too high in 8, and misses). About half of those references are our estimates from the dose that saturates a face, whereas the calculation is for its best site. The 12 chances that H₂ or CH₄ reacts at a collision with a metal were 1.6 decades off, too high in 12, which passes (rev-vdW-DF2 was 1.0 decades off, too high in 10, and passes). The 43 full layers' densities were 27% off, which misses. On metals the outcome was right for 42 of 43 molecules that react on heating, and 18 of 27 that leave whole, which misses. Another 5 of its slowest cases hadn't ended. No rate was checked for a precursor of Mo, Ru or Hf, on a native oxide, or for any precursor on a layer. On the cobalt oxide, rev-vdW-DF2 and optB88-vdW nearly close the slab's gap (to 0.1 and 0.2 eV, against 0.9 in r²SCAN+rVV10 and 2.6 in HSE06-D3(BJ)), so their values there deserve less trust. For two layers' loss by heat they put the products 0.4 to 1.1 eV (18 to 36%) below r²SCAN+rVV10's, where HSE06-D3(BJ) put them 0.3 eV above. The SiO₂ slab isn't in its lowest form. The values here count from the slab as it was prepared, unless they say otherwise.", "definitions": "Energies are electronic ones, in eV, with no zero-point term. A binding energy, a top and a reaction energy count from the surface and the molecule apart, and are negative where they lie lower. A reaction's top is its highest saddle, or what stands in for one, and its products may lie higher still. Its barrier is that top above the whole molecule's bound state, as it's given. No barrier was searched between that state and the gas or a path's start, so the desorption barrier is taken as the binding's size. A reaction's values are those of the site where its path was followed, and its product may lie lower at another. A table of the fastest reaction's rates takes each method's own fastest at each temperature. A star marks what is bound to the surface, and ·H a molecule or ligand that has taken up a hydrogen.", "rates": {"about": "Rates are by transition-state theory, from each named method's energies on r²SCAN+rVV10's structures, with a value for each temperature. The spread is the range of the methods' logarithms. rev-vdW-DF2 and optB88-vdW are close kin, so their agreement shows little. Gases are ideal, with their translation, rigid rotation, symmetry number and spin. Calculated vibrations are r²SCAN+rVV10's harmonic ones, of the whole molecule and of the surface's light atoms that it engages. A small imaginary one counts as real, and any under 50 cm⁻¹ is raised to that. Estimated vibrations come from a rule of ours, which turns a gas's rigid motions into soft vibrations and is fitted to calculated ones, so their prefactors are only typical ones. On 919 calculated states, most of them outside that fit, it misses the free energy's thermal part by 12% on average (about 13-fold in a rate at 280 °C), and by far more with bulky ligands, so it's shifted to match a like calculated state where there is one. Every site is taken to cover 0.2 nm², to match the calculated one, to ignore its neighbours and to trap each molecule that strikes it while it's empty. Desorption follows from that by detailed balance. “At once” marks a constant over kT/h, about 10¹³ s⁻¹, where this theory fails and no spread is given. A reaction's rate is how fast an unreacted site is converted for good, if that were its only reaction. A product can fall back until its by-product leaves, or until a further step uses it up, which is assumed to take a second. Only the time that a site spends unreacted is counted, so a rate can exceed that step's. A reaction with no barrier, whose product lies below the bound molecule, is taken straight from the gas, with no wait as that molecule, so its rate is an upper limit. The rate includes the wait for a molecule, so it can't exceed the collisions, and methods that all reach that limit may still differ on the barrier. Tunnelling, other conformers and a weakly bound molecule's free gliding are left out, so the spread isn't the whole error. These are single steps on an ideal face, and not rates of growth.", "celsius": [150, 250, 350], "pressures_Pa": {"precursor": 10}}, "surfaces": {"oxidised Co": {"is": "wurtzite CoO(0001) with 5.7 bridging OH per nm² (a model of cobalt's native oxide)", "note": "A real native oxide is disordered, has the metal beneath it, and is closer to Co(OH)₂ and rock-salt CoO, whose Co has six bonds. Wurtzite stands in for those because a rock-salt slab had several orbital states within about 0.1 eV, between which repeated runs differed. No Hubbard U is applied to Co.", "slab's_band_edges_from_the_vacuum_eV": {"r²SCAN+rVV10": {"highest_filled": -4.19, "lowest_empty": -3.25}, "HSE06-D3(BJ)": {"highest_filled": -5.26, "lowest_empty": -2.65}}}, "SiO₂": {"is": "amorphous SiO₂ with 4.1 OH per nm²", "note": "This is one patch of 1.5 nm² of one glass, whose sites differ from each other and from other patches'. It has strained small rings, and hollows about 5 Å deep.", "slab's_band_edges_from_the_vacuum_eV": {"r²SCAN+rVV10": {"highest_filled": -8.15, "lowest_empty": -1.93}, "HSE06-D3(BJ)": {"highest_filled": -9.09, "lowest_empty": -1.75}}}}, "precursor_on_the_clean_surfaces": {"oxidised Co": {"cell": "1.40 nm², 120 atoms before the gas, 1×1 k-points and 540 eV", "doubts": ["Some of these results are doubtful; see the notes after them."], "whole_molecule": {"held_by": "2 bonds between its Hf and the face's O, 2 bonds between its N and the face's Co and 1 hydrogen bond between its N and the face's H", "shortest_distances_Å": {"its Hf to the face's O": 2.19, "its N to the face's Co": 2.1, "its N to the face's H": 1.66}, "its_most_stretched_bond": "Hf–N, by 12%", "bader_charge_of_the_bound_molecule_e": 0.1, "binding_energy_eV": {"r²SCAN+rVV10": -1.89, "rev-vdW-DF2": -1.3, "optB88-vdW": -1.64, "HSE06-D3(BJ)": -1.7, "spread": "0.59 eV (31%)"}, "vibrations": "calculated", "desorption": {"log10_prefactor_per_second_at_250_C": 23.4, "log10_rate_constant_per_second": {"r²SCAN+rVV10": [2.4, 6.4, 9.1], "rev-vdW-DF2": [9.4, 12.1, "at once"], "optB88-vdW": [5.3, 8.7, 11.1], "HSE06-D3(BJ)": [4.6, 8.2, 10.6], "spread": [7.0, 5.7, null]}}}, "fastest_reaction_by_r²SCAN+rVV10_at_250_C": {"equation": "O–H* + HfCp(NMe₂)₃ → O–Hf(C₅H₅)(NMe₂)₂* + HNMe₂", "doubts": ["Some of these results are doubtful; see the notes after them."], "sort": "exchange of its NMe₂ with the face's O–H", "reaction_energy_with_the_by_product_in_the_gas_eV": {"r²SCAN+rVV10": -2.64, "rev-vdW-DF2": -2.18, "optB88-vdW": -2.42, "HSE06-D3(BJ)": -2.48, "spread": "0.46 eV (17%)"}, "desorption_barrier_of_the_by_product_eV": {"r²SCAN+rVV10": 0.56, "rev-vdW-DF2": 0.47, "optB88-vdW": 0.61, "HSE06-D3(BJ)": 0.54, "spread": "0.14 eV (25%)"}, "vibrations": "calculated", "notes_on_the_results": {"doubts": ["No barrier was found on the path to its product, so its rate is an upper limit."]}}, "log10_rate_of_the_fastest_reaction_per_site_per_second": {"r²SCAN+rVV10": [4.1, 4.1, 4.0], "rev-vdW-DF2": [4.1, 4.1, 4.0], "optB88-vdW": [4.1, 4.1, 4.0], "HSE06-D3(BJ)": [4.1, 4.1, 4.0], "spread": [0.0, 0.0, 0.0]}, "other_reactions": [{"equation": "HfCp(NMe₂)₃ → Hf(C₅H₅)(NMe₂)₂* + NMe₂*", "doubts": ["Some of these results are doubtful; see the notes after them."], "r²SCAN+rVV10": {"reaction_energy_eV": -2.0}, "notes_on_the_results": {"doubts": ["At 250 °C its product mostly falls back.", "Another proposed path, which might be lower, came to nothing in DFT."]}}, {"equation": "O–H* + HfCp(NMe₂)₃ → O–Hf(NMe₂)₃* + CpH", "r²SCAN+rVV10": {"reaction_energy_with_the_by_product_in_the_gas_eV": -1.45}, "notes_on_the_results": {"doubts": ["A path with a saddle 1.32 eV lower was passed over, for its poorer product or its other stages."]}}], "notes_on_the_results": {"doubts": ["The face has rearranged under the bound molecule, in that 1 of its Co–O bonds parted. The binding includes that, and no barrier to it was searched for."]}}, "SiO₂": {"cell": "1.45 nm², 101 atoms before the gas, 1×1 k-points and 540 eV", "doubts": ["Some of these results are doubtful; see the notes after them."], "whole_molecule": {"held_by": "1 hydrogen bond between its N and the face's H", "shortest_distances_Å": {"its N to the face's H": 1.6}, "its_most_stretched_bond": "Hf–N, by 5%", "bader_charge_of_the_bound_molecule_e": 0.15, "binding_energy_eV": {"r²SCAN+rVV10": -1.3, "rev-vdW-DF2": -1.15, "optB88-vdW": -1.51, "HSE06-D3(BJ)": -1.37, "ωB97M-V": -1.32, "spread": "0.36 eV (28%)"}, "vibrations": "calculated", "desorption": {"log10_prefactor_per_second_at_250_C": 20.6, "log10_rate_constant_per_second": {"r²SCAN+rVV10": [6.2, 9.0, 10.9], "rev-vdW-DF2": [8.0, 10.4, 12.0], "optB88-vdW": [3.7, 6.9, 9.1], "HSE06-D3(BJ)": [5.4, 8.3, 10.3], "ωB97M-V": [6.0, 8.8, 10.7], "spread": [4.3, 3.5, 2.9]}}}, "fastest_reaction_by_r²SCAN+rVV10_at_250_C": {"equation": "O–H* + HfCp(NMe₂)₃ → O–Hf(C₅H₅)(NMe₂)₂* + HNMe₂", "sort": "exchange of its NMe₂ with the face's O–H", "lengths_at_its_top_Å": {"O–H, parting": 1.85, "H–N, forming": 1.02, "Hf–O, forming": 2.92}, "barrier_eV": "Its top lies below the bound state that is given.", "reaction_energy_with_the_by_product_in_the_gas_eV": {"r²SCAN+rVV10": -1.74, "rev-vdW-DF2": -1.66, "optB88-vdW": -1.95, "HSE06-D3(BJ)": -1.9, "ωB97M-V": -1.85, "spread": "0.29 eV (17%)"}, "desorption_barrier_of_the_by_product_eV": {"r²SCAN+rVV10": 0.58, "rev-vdW-DF2": 0.46, "optB88-vdW": 0.57, "HSE06-D3(BJ)": 0.44, "ωB97M-V": 0.62, "spread": "0.18 eV (31%)"}, "vibrations": "calculated"}, "log10_rate_of_the_fastest_reaction_per_site_per_second": {"r²SCAN+rVV10": [4.1, 4.1, 4.0], "rev-vdW-DF2": [4.1, 4.1, 4.0], "optB88-vdW": [4.1, 4.1, 4.0], "HSE06-D3(BJ)": [4.1, 4.1, 4.0], "ωB97M-V": [4.1, 4.1, 4.0], "spread": [0.0, 0.0, 0.0]}, "other_reactions": [{"equation": "O–H* + HfCp(NMe₂)₃ → O–Hf(NMe₂)₃* + CpH", "doubts": ["Some of these results are doubtful; see the notes after them."], "r²SCAN+rVV10": {"reaction_energy_with_the_by_product_in_the_gas_eV": -0.67}, "notes_on_the_results": {"doubts": ["Another proposed path, which might be lower, came to nothing in DFT."]}}], "notes_on_the_results": {"doubts": ["One of its paths starts from a minimum at about -1.8 eV in r²SCAN+rVV10, which lies below the bound molecule but wasn't counted as whole. A molecule that settles there is held more firmly, and may face higher barriers, than is given."]}}}, "comparison": {"about": "These are calculated steps on ideal slabs, and no forecast of whether or where a film grows, even where the methods agree. A rule that we built on such steps called 22 of 50 published cases of selective deposition rightly (44%), where always saying “no selectivity” gets 25. What follows comes from the same states as the rates above. The precursor's uptake is how often an empty site gains it for at least a second. Where the bound molecule stays that long, every collision is assumed to count, less any that a calculated saddle before that state turns back. Otherwise it's the collisions times the chance of its likeliest reaction that leaves its central atom there. It has a range where a product can fall back or carry that atom off, or where the whole molecule, if it ignored its neighbours, would fill most sites but leaves within a second, as the further step that uses that state up takes a second or no time. Where r²SCAN+rVV10 has a by-product leave within that second, its calculated exit is the further step, and gives no range.", "log10_of_the_precursor's_uptake_on_oxidised Co_over_that_on_SiO₂": {"r²SCAN+rVV10": [0.0, 0.0, 0.0], "rev-vdW-DF2": [0.0, 0.0, 0.0], "optB88-vdW": [0.0, 0.0, 0.0], "HSE06-D3(BJ)": [0.0, 0.0, 0.0], "spread": [0.0, 0.0, 0.0]}, "at_250_C": "By r²SCAN+rVV10, on oxidised Co the precursor is taken up by reacting (O–H* + HfCp(NMe₂)₃ → O–Hf(C₅H₅)(NMe₂)₂* + HNMe₂), at about 10^4 s⁻¹. On oxidised Co DFT didn't search for a barrier on the way to that path's start, so the rate may be too high. On SiO₂ the precursor is taken up by reacting (O–H* + HfCp(NMe₂)₃ → O–Hf(C₅H₅)(NMe₂)₂* + HNMe₂), at about 10^4 s⁻¹. Its calculated uptake is within tenfold on the two by all 4 methods. It's over 1 s⁻¹ on both by all 4 methods."}, "run_times": {"about": "Measured hours of all the calculations that this pair draws on, most of which other records share. A card is a GPU.", "programs": ["dft", "dft", "PET-MAD-S 1.6.0", "PET-OMat-S 1.0.0", "dft-python", "simple-dftd3 1.7"], "r²SCAN+rVV10": {"core_hours": 1696.32, "card_hours": 0.54}, "rev-vdW-DF2": {"core_hours": 21.4}, "optB88-vdW": {"core_hours": 27.8}, "HSE06-D3(BJ)": {"core_hours": 110.38, "card_hours": 0.09}, "ωB97M-V": {"core_hours": 16.42, "card_hours": 0.17}, "searches, and other runs": {"core_hours": 278.22, "card_hours": 0.21}}}